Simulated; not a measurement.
{"formula": "Na5TlF8", "space_group": "I-4", "property": "spin–orbit splittings at the band edges", "method": {"name": "r²SCAN with spin–orbit coupling", "program": "dft", "known_error": "In our tests on 11 semiconductors with no atom heavier than tellurium, r²SCAN's split-off energies were typically 5% under the measured ones (in Carrier and Wei, arXiv:cond-mat/0403409), while its gaps are usually too narrow, and its spin splittings have had only one test against measurement (Sakano et al., arXiv:1205.3005)."}, "notes": ["The bands, and so the gap, were made self-consistent with spin–orbit coupling, with no atom moved.", "Coordinates of k are in the reciprocal axes of the conventional cell.", "The remaining notes are on the crystal's structure and ground state.", "The gap of a halide in r²SCAN is typically 25 to 35% too narrow, by our tests."], "structure": {"cell": {"a": 6.932, "c": 6.892}, "sites": [["Na", "2a", 0, 0, 0], ["Na", "8g", 0.1086, 0.2524, 0.636], ["Tl", "2c", 0, 0.5, 0.25], ["F", "8g", 0.058, 0.3217, 0.9592], ["F", "8g", 0.0612, 0.1941, 0.3166]], "relaxed_in": "r²SCAN", "starting_structure": "a calculated one from the Alexandria database"}, "values": {"r²SCAN_gap_without_the_coupling_eV": 3.88, "r²SCAN_gap_with_the_coupling_eV": 3.89, "valence_top_at": "near k = (0, 0, 0.33)", "conduction_bottom_at": "Γ", "valence_spin_splitting_meV": 0, "conduction_spin_splitting_meV": 0, "conduction_spin_splitting_coefficient_α_eV_Å": "under 0.05"}, "ground_state": {"method": "r²SCAN", "program": "dft", "energy_above_hull_meV_per_atom": 19, "magnetic_order": "none"}, "notes_on_the_results": {"notes": ["Without the coupling, neither edge is a threefold level that lies clear of the other bands, so no split-off energy is given.", "Spins at the valence edge: the band's two branches lie within 1 meV of each other. The edge is a valley away from the k-points at which time reversal makes them meet, so it has no linear coefficient.", "Spins at the conduction edge: the band's two branches lie within 1 meV of each other. Near Γ they have no splitting that is linear in k, or one with a coefficient under 0.05 eV Å."]}, "run_times": {"this_property": ["r²SCAN+SOC single point with band energies (14 atoms, 4×4×4 k-mesh, with a search for the band edges over many further k-points): 24 s on 16 vCPUs (AMD EPYC)."]}}